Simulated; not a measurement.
{"fragment": "CH3NH", "formula": "CH4N", "face": "IrSi(011)", "about": "Part of a network of reactions for the thermal atomic layer deposition of IrSi on itself. The slab was cut from the crystal at rev-vdW-DF2's lattice (a = 5.556, b = 3.295, c = 6.265 Å), and is 7.4 Å thick, with its lowest 50% of atoms held and Si outermost. In rev-vdW-DF2 it had the lowest surface energy, by only 1 to 3%, of 38 endings of 9 low-index faces that aren't polar, each in its smallest cell, at chemical potentials midway between those of the film's equilibria with its two neighbouring solids. In rev-vdW-DF2's tests of this slab with Cl, CO and an adatom, a finer k-mesh than the energies' moved an energy of adsorption by up to 0.03 eV (1.6%), and more held layers by 0.07 eV (4.1%), where the percentages are of those energies' mean size.", "method": "Plane-wave PAW DFT. rev-vdW-DF2 made the structures and vibrations, from starts that learned potentials proposed, and r²SCAN+rVV10, optB88-vdW and RPBE are single points on those structures. optB88-vdW is close kin to rev-vdW-DF2, so their agreement shows little, and RPBE has no dispersion, so it binds large fragments too weakly. A star marks what is adsorbed. Each fragment is alone in its cell on a clean face, where a film that grows is crowded and rough. Energies are electronic, with no zero-point energy unless they say so. The slab is Ir48Si48, with its lowest 48 atoms held, in a cell of 1.57 nm² by 25 Å, with a dipole correction. Its k-mesh is 2×2 shifted for structures and 2×2 shifted for energies, which are extrapolated from a Gaussian smearing of 0.2 eV. Each energy had a search for lower electronic states. rev-vdW-DF2's also tested for a magnet, and the other methods have spin only where it found one. Free molecules and solids were relaxed in rev-vdW-DF2 too, in cells and meshes of their own, and each method has one cutoff for them and the slab. Atoms count as bonded within 1.22 times the sum of their covalent radii plus 0.1 Å, and hollows of different stacking aren't told apart. Wavenumbers are with the slab held still, so by the reduced mass the stretch of a bond to one of its atoms is too low, by up to about half where that atom is much the lighter.", "search": "The learned potential PET-MAD relaxed 40 starts, which were made by docking it at random sites. It then tried 16 changes to the lowest. Another learned potential relaxed 96 more starts. DFT relaxed 5 of the proposed structures.", "known_errors": ["Against 9 binding energies of H, O and small molecules on Ru, Rh and Ir, derived from measurements, the mean absolute error was 0.33 eV (29% of the mean size) in rev-vdW-DF2, 0.49 (43%) in r²SCAN+rVV10, 0.33 (29%) in optB88-vdW and 0.29 (25%) in RPBE. In rev-vdW-DF2, all of them were too strong. RPBE's error is mostly that of NH₃ and two alkanes, which it binds too weakly or not at all. In rev-vdW-DF2, 7 differences between them of over 0.2 eV (0.61 on average) were 25% off, and 100% had the right sign. So rev-vdW-DF2 missed our pass mark (0.2 eV and 25%, with differences under 50% off and 85% right in sign). Trends between faces are barely tested. No measured case had a halogen, a precursor or a large ligand, or was on Mo or a compound.", "A random 75 early fragments were searched again, about three times as hard and from another seed. In rev-vdW-DF2 that found a state over 0.1 eV lower (3% of a mean formation energy) in 6 of them, by at most 0.8 eV. The larger ones among them had had about 50 to 65 starts on PET-MAD, where later ones have 112."], "first_starts_that_became_something_else_on_PET-MAD": {"CH2NH* + H*": 2}, "formation_energy_eV": {"reaction": "CH4(g) + NH3(g) → CH3NH* + 1.5 H2(g)", "rev-vdW-DF2": -0.07, "r²SCAN+rVV10": -0.11, "optB88-vdW": -0.12, "RPBE": 0.54, "range": "0.66 eV, 314% of their mean size (0.05 eV without RPBE)", "signs": "differ, but only by RPBE's"}, "in_rev-vdW-DF2": {"bonded": "N to 1 Si", "bonds_to_the_slab_Å": {"N5–Si(s)": [1.72]}, "own_bonds_Å": {"C1–H2": 1.1, "C1–H3": 1.1, "C1–H4": 1.1, "C1–N5": 1.45, "N5–H6": 1.02}, "bader_charge_e": -0.68, "bader_charges_e": {"C1": 0.36, "H2": 0.01, "H3": 0.01, "H4": 0.01, "N5": -1.44, "H6": 0.37}, "work_function_eV": {"clean": 4.95, "with_it": 4.66}, "largest_move_of_a_slab_atom_Å": 0.21, "poses_and_their_eV_above_it_on_the_structures_mesh": [["N to 1 Si", 0.0], ["N to 1 Si", 0.03], ["N to 1 Ir and 1 Si", 0.27], ["N to 1 Ir and 1 Si", 0.31]], "structure_Å": "C1 0.00 0.00 2.81; H2 1.01 -0.40 3.03; H3 -0.58 -0.81 2.35; H4 -0.48 0.27 3.76; N5 0.05 1.14 1.90; H6 0.46 1.98 2.30; Si(s) -0.22 1.13 0.21"}, "run_times": ["a search for a fragment's poses with the learned potential PET-MAD (102 atoms): 171 s on 16 vCPUs (AMD EPYC).", "relaxations with a learned potential, and not DFT (102 atoms): 14 s on one shared H100.", "rev-vdW-DF2 relaxation of a slab, 6 runs (96 to 102 atoms): 55 to 903 s each on 16 vCPUs (AMD EPYC, Intel Xeon).", "rev-vdW-DF2 single point on a slab, with a search for lower electronic states, 3 runs (96 to 102 atoms): 29 to 266 s each on 16 vCPUs (AMD EPYC).", "r²SCAN+rVV10 single point on a slab, with a search for lower electronic states, 2 runs (96 to 102 atoms): 116 to 157 s each on 16 vCPUs (AMD EPYC).", "optB88-vdW single point on a slab, with a search for lower electronic states, 2 runs (96 to 102 atoms): 31 to 37 s each on 16 vCPUs (AMD EPYC).", "RPBE single point on a slab, with a search for lower electronic states, 2 runs (96 to 102 atoms): 21 to 49 s each on 16 vCPUs (AMD EPYC, Intel Xeon).", "rev-vdW-DF2 force constants of an adsorbate by finite differences in the DFT code (102 atoms): 853 s on 16 vCPUs (AMD EPYC)."]}